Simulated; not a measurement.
{"formula": "CuAlS2", "space_group": "I-42d", "property": "the thermal expansion, the Grüneisen parameter, and the volume and bulk modulus when warm", "method": {"name": "quasi-harmonic phonons, starting from the crystal as relaxed in r²SCAN", "program": "The DFT code; the learned potential PET-OMAD; the learned potential PET-MAD; the learned potential PET-OMat", "settings": {"functional": "r2SCAN", "axes": false}, "run_in": "r²SCAN", "by_quantity": ["bulk modulus: r²SCAN, Reuss's bound at 300 K", "Grüneisen parameter: r²SCAN, quasi-harmonic to first order, at 300 K", "heat capacity: r²SCAN, quasi-harmonic to first order, at constant pressure, with the electrons' part, if any, at 300 K", "linear thermal expansion: r²SCAN, quasi-harmonic to first order, at 300 K; a mean over directions", "mean linear thermal expansion: r²SCAN, quasi-harmonic to first order; a mean over directions"], "in_general": "Phonons at a few wavevectors are calculated with the crystal pulled and pushed, after relaxing it in the chosen functional. Grüneisen's relation gives the expansion, at the volume of 0 K. Further anharmonicity and magnetic disorder are left out. For 50 simple crystals at 300 K, PBEsol and r²SCAN were typically 5–10% off measurement, and one time in ten a quarter off (Adachi, 2009; Corruccini and Gniewek, 1961; others). The DFT code gives the forces and stresses. Our own scripts take the compliance and the phonons by finite differences, and sum over the modes. Learned potentials, on structures that they relaxed, usually guide the choice of wavevectors and swelling.", "caveats": ["Learned potentials only chose its wavevectors and screened its stability.", "This first-order formula was chosen here over the full quasi-harmonic one because it matched measured expansions better, and this crystal may have been among those compared."]}, "caution": "Some of these results are doubtful; see the notes after them.", "values": {"mean_linear_thermal_expansion_at_300_K_by_r²SCAN_in_10⁻⁶/K": 8.3, "mean_linear_thermal_expansion_from_300_to_1000_K_by_r²SCAN_in_10⁻⁶/K": 9.4, "mean_Grüneisen_parameter_at_300_K_by_r²SCAN": 1.11, "thermal_pressure_coefficient_at_300_K_by_r²SCAN_in_MPa/K": 2.15, "Reuss_bulk_modulus_at_300_K_by_r²SCAN_in_GPa": "84.7 (and 88.3 at 0 K without vibrations)", "heat_capacity_at_constant_pressure_at_300_K_by_r²SCAN_in_J/(K·mol_of_atoms)": 21.8, "volume_at_300_K_with_vibrations_by_r²SCAN_in_Å³_per_atom": "18.55 (and 18.36 without them)", "mean_linear_thermal_expansion_at_300_K_in_the_full_quasi-harmonic_approximation_by_r²SCAN_in_10⁻⁶/K": 8.6, "share_of_the_positive_part_of_the_expansion_at_300_K_that_modes_with_a_negative_Grüneisen_parameter_cancel_by_r²SCAN_in_%": 1}, "structure": {"cell": {"a": 5.294, "c": 10.478}, "sites": [["Cu", "4a", 0, 0, 0], ["Al", "4b", 0, 0, 0.5], ["S", "8d", 0.2568, 0.25, 0.125]], "relaxed_in": "r²SCAN", "starting_structure": "a measured one from the Crystallography Open Database"}, "notes_on_the_results": {"notes": ["Thermal expansion, quasi-harmonic to first order, in the DFT code with r²SCAN. The phonons are frozen waves at 3 special wavevectors, in supercells of up to 32 atoms, with the crystal pulled and pushed by up to 0.8%. The wavevectors were chosen by the learned potentials PET-OMAD and PET-MAD, which give 6.5 and 7.8 × 10⁻⁶/K for the mean coefficient, on structures that the potentials relaxed and DFT didn't. In our tests such a set typically missed a denser one's mean coefficient by 1%, and one time in ten by 4%.", "At 300 K the mean linear coefficient is 8.3 × 10⁻⁶/K. The mean coefficient is 3.5 at 100 K, 6.9 at 200 K, 8.9 at 400 K, 9.3 at 500 K, 9.6 at 700 K, 9.7 at 1000 K and 9.8 at 1300 K, and averages 9.4 from 300 to 1000 K. The modes and the stiffness are kept as at 0 K, so a real crystal's coefficient usually rises further when hot.", "At 300 K the coefficient is the mean Grüneisen parameter, 1.11, times the heat capacity, 1.94 J/(K cm³), over three times the bulk modulus, 86.2 GPa by Reuss's bound, all at the volume that zero-point motion gives at 0 K. The first two multiply to the thermal pressure coefficient, by which the pressure rises at fixed volume: 2.15 MPa/K. The full quasi-harmonic approximation, which lets the crystal soften as it swells and here, as a simplification, takes each frequency as a straight line in the strain, gives 8.6 × 10⁻⁶/K, and in insulators tends to overshoot.", "The lowest third of the modes, at 97 cm⁻¹ on average and with 62% of their kinetic energy on Cu, have a Grüneisen parameter of 0.53, and add 1.5 × 10⁻⁶/K to the mean coefficient. For the middle third (238 cm⁻¹, 70% on S) those are 1.60 and 4.2, and for the highest (417 cm⁻¹, 56% on S) 1.28 and 2.7. In our test, a finer set of wavevectors typically moved such a parameter by under 0.1, but by up to 0.4, and a frequency by up to 6%. Modes with a negative Grüneisen parameter cancel 1% of what the rest adds.", "Zero-point motion changes the static crystal's volume by +0.61%, and warming to 300 K by a further +0.43%, which makes 18.55 Å³ per atom. That takes the bulk modulus from the static crystal's 88.3 GPa to 84.7. The heat capacity at 300 K is 21.6 J/(K·mol of atoms) at constant volume, and 21.8 at constant pressure.", "The calculated modes' frequencies follow, in cm⁻¹ at the volume of 0 K, with each one's Grüneisen parameter under an even pressure in brackets. At q = (0, 0, 1/2), which stands for 25.0% of the zone: 2 × 55 (−0.02), 78 (1.50), 2 × 83 (0.12), 102 (1.53), 133 (0.60), 2 × 140 (0.69), 2 × 210 (1.27), 245 (0.82), 2 × 262 (2.28), 274 (1.83), 287 (1.77), 328 (1.37), 357 (1.19), 2 × 430 (1.44), 2 × 438 (1.18), 448 (1.24), 483 (1.12). At q = (1/2, 0, 0), which stands for 50.0% of the zone: 72 (0.00), 78 (0.42), 80 (0.32), 92 (0.73), 103 (1.62), 113 (1.75), 130 (−0.18), 149 (0.65), 167 (1.26), 203 (1.26), 220 (1.33), 233 (1.09), 253 (2.16), 275 (1.82), 278 (1.79), 279 (1.98), 315 (1.40), 344 (1.13), 428 (1.30), 431 (1.39), 436 (1.48), 448 (1.31), 449 (1.22), 471 (1.05). At q = (1/2, 1/2, 1/2), which stands for 25.0% of the zone: 2 × 72 (−0.08), 2 × 81 (0.27), 2 × 94 (0.86), 2 × 135 (−0.22), 2 × 182 (1.57), 2 × 220 (1.62), 2 × 257 (2.29), 2 × 287 (1.50), 2 × 346 (1.23), 2 × 433 (1.43), 2 × 442 (1.26), 2 × 449 (1.19). Here q is in the reciprocal axes of the conventional cell.", "In DFT the crystal is stable at the wavevectors that were calculated, near the volume that zero-point motion gives it, and hasn't been tested elsewhere. It is stable throughout the zone in the learned potentials PET-OMAD, PET-MAD and PET-OMat, on structures that the potentials relaxed and DFT didn't. Left out are defects, melting and other changes of phase, and any anharmonicity beyond the modes' shift with strain."], "on_the_method": {"caveats": ["The wavevectors were chosen by the learned potentials PET-OMAD and PET-MAD, which give 6.5 and 7.8 × 10⁻⁶/K for the mean coefficient, on structures that the potentials relaxed and DFT didn't. In our tests such a set typically missed a denser one's mean coefficient by 1%, and one time in ten by 4%.", "For the middle third (238 cm⁻¹, 70% on S) those are 1.60 and 4.2, and for the highest (417 cm⁻¹, 56% on S) 1.28 and 2.7. In our test, a finer set of wavevectors typically moved such a parameter by under 0.1, but by up to 0.4, and a frequency by up to 6%."]}}, "run_times": {"this_calculation": ["The learned potential PET-OMAD, relaxation, and quasi-harmonic phonons in supercells (8-atom unit cell): 68 s on 4 vCPUs (AMD EPYC).", "The learned potential PET-MAD, relaxation, and quasi-harmonic phonons in supercells (8-atom unit cell): 90 s on 4 vCPUs (AMD EPYC).", "The learned potential PET-OMat, relaxation, and quasi-harmonic phonons in supercells (8-atom unit cell): 67 s on 4 vCPUs (AMD EPYC).", "r²SCAN single point, 10 runs (8 atoms, 147 k-points): 6 to 10 s each on 4 vCPUs, summing to 79 s.", "r²SCAN single point, 28 runs (32 atoms): from 23 s (36 k-points) to 93 s (48 k-points) on 16 vCPUs, summing to 16 min.", "Together these used 4.6 vCPU-hours."]}}